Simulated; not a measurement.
{"formula": "MnNi2Ir", "space_group": "P4/mmm", "property": "optical response and colour of a metal", "method": {"name": "r²SCAN", "program": "dft", "known_error": "In our tests on 21 metals, its reflectance near 633 nm missed the measured one by 4 percentage points in the median, but by 19 to 28 in copper, TiN and AuAl₂, and in an earlier test by 38 in VN."}, "notes": ["The spectrum is that of independent particles, without local fields or spin–orbit coupling. The free electrons' damping isn't calculated, but taken as 0.1 eV. The transitions between bands are smeared by 0.1 eV, and their lifetimes, which would smooth peaks and dips, are left out.", "A reflectance is a flat surface's at normal incidence, and the colour is that of its mirror reflection in daylight. They and ε are means over polarisations. The film is free-standing and has that mean ε, and the sunlight is AM1.5G. The sphere is far smaller than the wavelength, and a value for a range is a mean over photon energy. The dip is the lowest clear local minimum from 390 to 750 nm, and its place is only rough.", "These are the figures of the magnetic order that is given, and can change much with that order. The plasma energy and colour can be far off if the moments are false.", "The lowest plasmon is taken as the first energy at which ε₁ rises through zero with an ε₂ under 2, or under 5 if that zero is sharp. The strongest peak of energy loss can lie far higher. Over 8 eV ε₁ often grazes zero, so the plasmon can be many eV wide, and another zero could have counted. Its energy hasn't been tested against measurement.", "The remaining notes are on the crystal's structure and ground state.", "r²SCAN can give a metal moments that are too large, or that the real one lacks, and can choose the wrong order."], "caution": "The crystal's structure or ground state is in some doubt; see the notes after the results.", "values": {"unscreened_plasma_energy_of_free_electrons_eV": 5.46, "least_unscreened_plasma_energy_over_polarisations_eV": 5.27, "polarisation_of_plasmon_and_onset": "none, as they are those of the mean ε", "lowest_plasmon_eV": 23.62, "interband_onset_eV": null, "reflectance_percent": {"450 nm": 65, "550 nm": 64, "633 nm": 62, "650 nm": 62}, "permittivity_at_633_nm": {"ε1": -1.6, "ε2": 31}, "dip_in_reflectance": {"wavelength_nm": 700, "reflectance_percent": 60}, "interband_ε2": {"0.5 eV": 77, "0.75 eV": 46, "1 eV": 52, "1.25 eV": 38, "1.5 eV": 32, "2 eV": 30, "3 eV": 20, "5 eV": 5.6}, "plasmonic_quality_−ε1/ε2_at_633_nm": 0.05, "colour_CIELAB": {"L*": 84, "a*": -2, "b*": -1, "C*": 2}, "sunlight_absorbed_by_an_opaque_piece_percent": 33, "daylight_through_a_10_nm_film_percent": 13, "width_of_hyperbolic_range_eV": 0.0, "absorption_of_a_small_sphere_in_water_um2_per_um3": {"400 to 700 nm": 9.9, "700 to 1350 nm": 4.0}, "mean_interband_ε2_from_800_to_2500_nm": 45}, "structure": {"cell": {"a": 3.638, "c": 3.667}, "sites": [["Mn", "1a", 0, 0, 0], ["Ni", "2e", 0, 0.5, 0.5], ["Ir", "1c", 0.5, 0.5, 0]], "relaxed_in": "r²SCAN", "starting_structure": "a calculated one from the Alexandria database"}, "ground_state": {"method": "r²SCAN", "program": "dft", "energy_above_hull_meV_per_atom": 65, "magnetic_order": "ferromagnetic", "kind_of_order_is_decided_in_this_method": false}, "notes_on_the_results": {"notes": ["The free electrons' plasma energy is 5.46 eV (5.3 across c and 5.8 along c). The mean ε₁ first rises through zero at 8.68 eV, but with an ε₂ of 2.9 that is too damped to count as a plasmon. With such a loss a zero counts only if its width is under a fifth of its energy, and this one's width is 4.84 eV. The lowest zero that is sharp, or has little loss, is the plasmon at 23.62 eV.", "The mean ε₂ of the transitions between bands is already over 1 at 0.3 eV, the lowest energy that is looked at, so no onset is given. A clear window, in which it stays under 1 just above the plasmon, is looked for only where the plasmon lies under 5 eV.", "At 633 nm, by axis, ε is 0.67 + 33i across c and −6.0 + 27i along c.", "The absorption of a small sphere of it in water has no strong, clear peak between 0.5 and 5 eV, but rises to 95 μm² per μm³ by 5 eV. The sphere's plasmon needs ε₁ near −3.5 and a small ε₂.", "From 1.73 eV to 2.08 eV, ε₁ is negative for one polarisation and positive for another. But to count as hyperbolic it has to be larger in size than ε₂ in both, and no such range is 0.05 eV wide. Within that stretch it comes nearest at 1.80 eV, where ε is 2.0 + 31i across c and −4.6 + 30i along c.", "The remaining notes are on the crystal's structure and ground state.", "The magnetic order is undecided, since the lowest states are too close to rank with confidence."]}, "run_times": {"this_property": ["r²SCAN single point with independent-particle optics (4 atoms, 4,704 k-points, 2,352-point k-mesh for the optics, 75 bands, k·p interpolation between the k-points, spin-polarised): 2.6 min on 4 vCPUs (Intel Xeon)."]}}